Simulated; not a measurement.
{"formula": "NH4Zr2(PO4)3", "space_group": "R3c", "property": "refractive index and optical absorption", "method": {"name": "r²SCAN by independent particles, moved to HSE06's gap, without excitons, local fields, phonons or spin–orbit coupling", "program": "dft", "known_error": "In our tests on 54 crystals with direct gaps over 1.2 eV, it missed the refractive index measured below the gap by 3% on average, while Abbe numbers were about a quarter too high, and absorption near the edge was often only half the measured."}, "notes": ["The onsets share the error of HSE06's gap. In our tests on 19 crystals other than halides to which it gave over 6 eV, HSE06 missed the measured gap, mostly an edge of absorption, by 0.65 eV on average, and was usually too narrow.", "Coordinates of k are in the reciprocal axes of the conventional cell.", "The remaining notes are on the crystal's structure and ground state.", "The gap in r²SCAN is typically 20 to 30% too narrow, by our tests."], "structure": {"cell": {"a": 8.699, "c": 24.549}, "sites": [["N", "6a", 0, 0, 0.001], ["H", "6a", 0, 0, 0.0425], ["H", "18b", 0.0662, 0.1266, 0.4862], ["Zr", "6a", 0, 0, 0.1561], ["Zr", "6a", 0, 0, 0.3536], ["P", "18b", 0.0026, 0.2863, 0.2542], ["O", "18b", 0.026, 0.2029, 0.9047], ["O", "18b", 0.057, 0.2147, 0.2055], ["O", "18b", 0.16, 0.4664, 0.2705], ["O", "18b", 0.1723, 0.4523, 0.9702]], "relaxed_in": "r²SCAN", "starting_structure": "a calculated one from the Materials Project"}, "values": {"refractive_index_at_long_wavelengths": 1.66, "electronic_permittivity": 2.75, "refractive_index_at_589_nm": 1.68, "refractive_index_at_589_nm_by_polarisation": {"across c": 1.67, "along c": 1.69}, "birefringence_at_long_wavelengths": 0.024, "birefringence_at_589_nm": 0.025, "abbe_number": 49, "onset_of_direct_absorption_at_1_per_μm_eV": 6.47, "onset_above_band_gap_eV": 0.16, "onset_of_direct_absorption_at_10_per_μm_eV": 6.59, "direct_absorption_at_589_nm_per_μm": 0, "efficiency_of_an_ideal_solar_cell_0.5_μm_thick_by_direct_absorption_percent": 0.0}, "ground_state": {"method": "r²SCAN", "program": "dft", "energy_above_hull_meV_per_atom": 0, "magnetic_order": "none"}, "notes_on_the_results": {"notes": ["Every transition is moved up by 1.20 eV, which makes the least direct gap 6.33 eV, as in HSE06. The band gap in HSE06 is 6.31 eV, and without phonons nothing is absorbed between the two.", "The transition across r²SCAN's least direct gap, at a point near k = (0, 0, 0.62), is forbidden or nearly so: its Kane energy 2|p|²/m is under 0.01 eV. The first transition at that point whose mean Kane energy is 1 eV or more lies 0.36 eV higher.", "The polarisations' onsets lie close together: their spread, from where one reaches 1 per μm to where all do, is 0.06 eV.", "Up to 13 eV, the mean ε₂, smoothed by 0.1 eV, has peaks of 3.9 at 7.3 eV, 1.9 at 8.7 eV and 2.7 at 12.5 eV."]}, "run_times": {"this_property": ["HSE06 single point with band energies (44 atoms, 16 k-points, bands at 4 k-points): 96 s on 16 vCPUs (Intel Xeon).", "r²SCAN single point with independent-particle optics (44 atoms, 50 k-points, 260 bands, k·p interpolation between the k-points): 56 s on 16 vCPUs (Intel Xeon).", "r²SCAN single point with independent-particle optics (44 atoms, 50 k-points, 1 k-point for the optics, 98 empty bands): 38 s on 16 vCPUs (Intel Xeon).", "Together these used 51 vCPU-minutes."]}}